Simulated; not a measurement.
{"material": "amorphous Ga₄₀In₃₂Zn₂₈ oxide", "nominal_atomic_percent": {"Ga": 16.95, "In": 13.56, "O": 57.63, "Zn": 11.86}, "how_its_cells_were_made": "The learned potential PET-MAD-S 1.6 cooled 6 melts of about 98 atoms (starting temperature 3100 to 3700 K) at 69 to 81 K/ps, with its pressure corrected to DFT's, to 45% of their starting temperature, and then to 300 K in a few ps. VASP, in r²SCAN+rVV10 without spin, then relaxed each glass's atoms and volume at 0 K. Springs kept the hot anions from pairing. So fast a quench leaves more disorder than a real glass has, and the composition may really crystallise or unmix.", "cell": "Number 4 of 6. One cell's values scatter about the glass's.", "atoms_in_the_cell": {"Ga": 17, "In": 13, "O": 57, "Zn": 12}, "structure": {"method": "A learned potential's quench, last relaxed in r²SCAN+rVV10 by our DFT code.", "cubic_cell_side_angstrom": 10.683, "positions_angstrom": {"Ga": [[3.53, 3.74, 10.13], [8.82, 2.45, 5.29], [9.06, 9.44, 1.5], [4.65, 0.79, 9.34], [5.63, 5.79, 8.37], [0.68, 0.95, 6.94], [8.02, 7.77, 6.51], [9.59, 6.23, 1.11], [4.26, 6.81, 1.56], [1.2, 8.11, 0.05], [9.3, 2.8, 8.72], [0.82, 10.53, 2.35], [6.66, 3.04, 7.32], [3.03, 5.46, 4.25], [5.03, 2.06, 1.63], [4.14, 8.36, 9.59], [7.59, 0.93, 10.64]], "In": [[7.21, 7.29, 2.87], [9.42, 10.12, 4.56], [7.46, 0.14, 7.22], [0.3, 5.37, 6.47], [6.79, 4.59, 0.29], [0.04, 8.45, 7.62], [3.56, 3.05, 6.85], [5.33, 9.87, 1.62], [1.3, 2.63, 4.38], [7.56, 8.31, 9.69], [2.34, 10.27, 5.02], [6.38, 5.36, 5.29], [9.81, 2.57, 1.56]], "O": [[6.7, 8.94, 7.64], [3.77, 2.34, 8.93], [6.82, 7.8, 4.98], [0.32, 8.98, 1.41], [2.1, 0.85, 3.29], [1.71, 6.39, 5.15], [8.8, 10.02, 10.3], [7.29, 10.59, 1.56], [3.77, 3.26, 1.3], [5.37, 1.01, 3.12], [3.91, 9.93, 8.65], [7.3, 3.51, 5.63], [6.66, 2.51, 0.93], [2.25, 1.57, 6.09], [10.47, 6.05, 2.75], [8.74, 8.69, 3.22], [0.75, 9.31, 4.01], [7.61, 5.46, 3.66], [10.38, 1.25, 5.32], [8.87, 4.57, 0.87], [2.92, 5.96, 2.48], [4.8, 4.99, 9.91], [9.1, 1.97, 10.4], [9.68, 0.39, 2.52], [8.69, 2.75, 3.35], [8.98, 7.55, 8.36], [8.39, 7.63, 0.95], [5.23, 4.35, 7.15], [7.48, 3.68, 8.88], [1.79, 4.1, 10.55], [4.91, 8.23, 2.72], [9.76, 7.04, 5.81], [6.51, 0.73, 9.17], [8.46, 1.95, 7.23], [5.66, 8.65, 10.59], [5.88, 6.0, 1.65], [9.03, 9.52, 6.54], [4.38, 0.65, 0.53], [2.21, 4.52, 7.42], [4.45, 6.26, 5.14], [1.21, 6.77, 7.94], [10.04, 4.48, 8.28], [0.46, 6.42, 0.1], [0.85, 3.4, 2.46], [6.98, 6.25, 9.63], [4.36, 7.24, 8.07], [7.11, 6.16, 7.06], [3.1, 3.69, 4.69], [0.89, 9.26, 9.39], [3.08, 7.74, 0.29], [10.31, 3.86, 5.19], [5.49, 1.58, 6.79], [0.87, 1.04, 0.83], [0.13, 1.6, 8.5], [1.22, 9.89, 6.73], [7.6, 0.68, 4.95], [4.34, 9.79, 5.39]], "Zn": [[8.47, 5.6, 8.46], [2.13, 2.3, 1.32], [7.47, 1.27, 3.0], [1.4, 5.15, 1.58], [1.03, 5.19, 9.18], [4.95, 8.08, 4.68], [9.32, 4.72, 3.67], [2.91, 6.34, 7.01], [0.18, 7.41, 4.12], [4.85, 9.13, 7.15], [5.51, 0.86, 5.02], [0.03, 0.24, 9.93]]}}, "density": {"method": "The volume that VASP's r²SCAN+rVV10 gave after the learned potential's quench.", "known_error": "It was 4% from the measured density (root mean square) in 45 oxide glasses and dense films.", "g_per_cm3": 5.96}, "thermal_conductivity": {"method": "Calculated by the harmonic theory of Allen and Feldman, in r²SCAN+rVV10 without spin, by our plane-wave PAW DFT code. That relaxed the cell's atoms again at its volume, to 0.003 eV/Å, and found its force constants by perturbation theory, at 500 eV and Γ. They were interpolated to 4×4×4 wavevectors, with the long-ranged forces of the Born charges. A mode's diffusivity sums its couplings to the others by the heat flux, and we gave that sum's delta function a Gaussian's standard deviation of 1 meV, which is four spacings of the lower half of the modes. The modes have Bose–Einstein statistics, and the structure is frozen at every temperature. Anharmonicity, the long free paths of sound waves, any electrons' heat and a film's interfaces are left out.", "known_error": "It usually reads low, and it failed its check on films. For about 55 bulk oxide glasses at room temperature, it gave a median 0.8 of the measured value, and 0.65 to 1.1 for eight in ten. About a quarter of those were measured as diffusivities, which we multiplied by our own heat capacities. For 19 oxide and nitride films the median was 0.8 too, but that range was 0.5 to 1.6, and it predicted the changes between one laboratory's films no better than assuming none. In–Zn and In–Ga–Zn oxides read 0.45 to 0.75, and no oxide of Hf or Zr could be checked. Other temperatures are nearly unchecked, and the cold values can be much lower still, as Si₃N₄'s was at 100 K.", "at_300_k_w_per_m_k": 0.77, "along_x_y_and_z_at_300_k_w_per_m_k": [0.708, 0.803, 0.8], "by_temperature_w_per_m_k": {"100 K": 0.432, "150 K": 0.569, "200 K": 0.662, "250 K": 0.726, "300 K": 0.77, "400 K": 0.824, "500 K": 0.853, "600 K": 0.87}}, "dielectric_response": {"method": "Perturbation theory in r²SCAN+rVV10 by our DFT code, on a shifted 2×2×2 mesh, with the ions' part from the harmonic modes at Γ. One soft mode can dominate that part in a cell.", "known_error": "These weren't themselves checked against measurements. In 356 oxide cells both constants were a median 2% above those of a method in VASP, whose static constant erred by about 25% against measured oxides. That one was 1.6 to 1.8 times too high for five of nine films with much La or Zr, and only 0.4 to 0.6 of the four highest measured constants, those of Nb₂O₅, SrTa₂O₆, LaLuO₃ and a bismuth borate.", "electronic_dielectric_constant": 4.06, "static_dielectric_constant": 14.7, "mean_born_charges_e": {"Ga": 2.91, "In": 3.24, "O": -2.06, "Zn": 2.15}}, "run_times": ["r²SCAN+rVV10 relaxation, perturbation theory with a field and Allen–Feldman sums in our DFT code (99 atoms): 704 s on 16 vCPUs (AMD EPYC)."]}